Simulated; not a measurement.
{"formula": "SrZn2Ti2O7", "space_group": "Imm2", "property": "effective masses", "method": {"name": "r²SCAN without spin–orbit coupling or phonons, as the bare bands' conductivity masses, averaged over each edge's carriers at 300 K", "program": "The DFT code and BoltzTraP2 26.3.1"}, "notes": ["A carrier's mass is the harmonic mean over directions.", "The distance to the next band is the least at one k-point, among the states within 0.1 eV of the edge.", "Values are capped at 50 mₑ. A heavier mass is only rough, and the interpolation's noise can make it far too light.", "Coordinates of k are in the reciprocal axes of the conventional cell.", "The remaining notes are on the crystal's structure and ground state.", "The gap in r²SCAN is typically 20 to 30% too narrow, by our tests."], "caution": "Some of these results are doubtful; see the notes after them.", "structure": {"cell": {"a": 3.667, "b": 16.133, "c": 4.933}, "sites": [["Sr", "2a", 0, 0, 0], ["Zn", "4d", 0, 0.2736, 0.4591], ["Ti", "4d", 0, 0.3876, 0.9656], ["O", "2b", 0, 0.5, 0.8488], ["O", "4d", 0, 0.1179, 0.3637], ["O", "4d", 0, 0.2668, 0.8646], ["O", "4d", 0, 0.3928, 0.3286]], "relaxed_in": "r²SCAN", "starting_structure": "a calculated one from the Alexandria database"}, "values": {"electron_mass_mₑ": 3.7, "electron_masses_by_direction_mₑ": {"along a": 1.4, "along b": 12, "along c": 35}, "electron_density_of_states_mass_mₑ": 7.5, "effective_density_of_conduction_states_at_300_K_per_cm3": 5.2e+20, "conduction_bottom_at": "zone-boundary point k = (0, 1, 0)", "distance_to_the_next_conduction_band_eV": 0.52, "hole_mass_mₑ": 4.9, "hole_masses_by_direction_mₑ": {"along a": 1.8, "along b": 24, "along c": "over 50"}, "hole_density_of_states_mass_mₑ": 9.8, "effective_density_of_valence_states_at_300_K_per_cm3": 7.7e+20, "valence_top_at": "zone-boundary point k = (0.5, 0.5, 0.5)", "distance_to_the_next_valence_band_eV": 0.52}, "ground_state": {"method": "r²SCAN", "program": "dft", "energy_above_hull_meV_per_atom": 56, "magnetic_order": "none"}, "notes_on_the_results": {"notes": ["Holes, whose edge lies at the zone-boundary point k = (0.5, 0.5, 0.5): 1.81 mₑ along a, 23.6 along b and 82 along c, with a harmonic mean of 4.93. Their density-of-states mass, with all bands and valleys, is 9.78 mₑ. At the edge's own wavevector, the next band lies 0.64 eV lower. Among the states within 0.1 eV of the edge, that vertical distance falls to about 0.52 eV."], "on_the_method": {"known_error": "We have no test on bands as narrow as its electrons' and holes', whose masses depend strongly on the functional, and whose real carriers often hop as small polarons."}}, "run_times": {"this_property": ["r²SCAN single point with band energies (12 atoms, 72 k-points, bands at 76 k-points): 14 s on 4 vCPUs (AMD EPYC).", "r²SCAN single point with band energies, 4 runs (12 atoms, 72 k-points): from 15 s (bands at 320 k-points) to 19 s (bands at 286 k-points) on 16 vCPUs (AMD EPYC), summing to 68 s.", "BoltzTraP2, band interpolation and Boltzmann transport (12 atoms, 2 bands, 577 irreducible k-points): 6 s on 4 vCPUs (Intel Xeon).", "Together these used 19 vCPU-minutes."]}}